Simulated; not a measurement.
{"title": "On HfF₄(100), AlCl₂(CH₃) hands one Cl to one Hf atom, and leaves with one of the surface's halogen atoms", "sort": "barrier of a ligand exchange", "process": "A model of a step in thermal atomic layer etching. Materials and reagents are varied systematically, so this pair needn't be a known or workable etch.", "equation": "F* + AlCl₂(CH₃) → Cl* + AlFCl(CH₃)", "notation": "A star marks what is bound to the surface. Each gas is the one written molecule, though some would condense or form dimers, as those of Al and Ga do strongly.", "surface": "HfF₄(100). The reacting atom is one of the top Hf atoms, chosen for its low coordination. It starts with 6 F as neighbours, of which 1 F is terminal. Only paths that hand the ligand to that atom were searched.", "series": [{"series": "On fluorides and fluorinated surfaces, AlCl₂(CH₃) hands one Cl to a metal atom, and leaves with one of the surface's halogen atoms", "what_changes": "the surface", "here": "HfF₄(100)"}, {"series": "On surfaces of HfF₄, AlCl₂(CH₃) hands one Cl to a metal atom, and leaves with one of the surface's halogen atoms", "what_changes": "the face or the site", "here": "HfF₄(100)"}, {"series": "On HfF₄(100), a reagent hands one Cl to one Hf atom, and leaves with one of the surface's halogen atoms", "what_changes": "the reagent", "here": "AlCl₂(CH₃)"}, {"series": "On HfF₄(100), a compound of Al hands one Cl to one Hf atom, and leaves with one of the surface's halogen atoms", "what_changes": "the ligands that stay", "here": "AlCl₂(CH₃)"}], "method": {"slab": "The slab was cut from the crystal, at r²SCAN+rVV10's lattice, as a stoichiometric and nonpolar one whose ending the learned potential PET-MAD chose. Both its sides were relaxed in r²SCAN+rVV10 before its lowest atoms were held. For this record DFT relaxed all but the 54 held atoms of the slab's 160 (Hf₃₂F₁₂₈), in a periodic cell of 12.51 by 12.51 Å at 104° (1.52 nm²) that is 30 Å high.", "dft": "Plane-wave PAW DFT, with a cutoff of 570 eV (around which the plane waves fade out), the Γ point alone, Gaussian smearing of 0.02 eV and a dipole correction. Each gas is one molecule in a box, at the same cutoff. Structures were converged on r²SCAN+rVV10's own forces, to 0.03 eV/Å unless a doubt says otherwise, by our optimiser, in which a learned potential only chooses the next point. Each energy is then a single point with a search for lower electronic states, magnetic ones included. The values in HSE06-D3(BJ), rev-vdW-DF2, RPBE and ωB97M-V are such single points on r²SCAN+rVV10's structures, and not those methods' own minima or saddles. RPBE has no dispersion term, so can put a state that dispersion binds, as it does a large adsorbed molecule, far too high.", "search": "Paths were searched with the potential PET-MAD (PET-MAD-S 1.6, learned from r²SCAN without spin), with D3(BJ) added. From 30 choices of reacting atoms it relaxed 224 poses with the bonds half made, tried to climb from 44 of them to saddles, and drove the bonds from 20 other starts, and found 41 paths, repeats included. The choices were of these sorts: Al goes to a terminal F of the same Hf atom; Al goes to a terminal F that isn't bonded to that Hf atom; Al goes to a bridging F of the same Hf atom; Al goes to a bridging F that isn't bonded to that Hf atom. 6 of the lowest paths were then tried in DFT. The record gives one that runs downhill from the gas if there is one, and otherwise the lowest, preferring those without side reactions. Each saddle has a negative curvature in DFT, and was followed down on both sides. A lower path, or another reaction altogether, may exist. Any barrier between the gas and the path's start wasn't searched for in DFT. Where a path's products lie above its saddle, it was ranked mostly by their energy in the potential. The potential also searched for deeper bound states, from about 30 starts in which the ligand had already passed. In r²SCAN+rVV10, none had a rise to the products over 0.1 eV above the path's largest. DFT relaxed the adsorbed complex from a given start, which one of this case's own DFT runs had met and passed over.", "zero_point_terms": "They are harmonic, from the vibrations of 14 atoms at and around the reacting bonds, with all the others held.", "warnings": "The optimiser's points go through the program's interface for dynamics, which can warn of a trajectory's energy whenever the search jumps to an unrelated structure. A real change of electronic state at a given structure shows against its single point, and is then listed as a doubt."}, "known_errors": ["This sort missed our check against the temperatures at which chlorosilanes begin to exchange Cl for F on fluoride powders, which tests only an order. Over 14 cases, the path's highest point over the free reagent in r²SCAN+rVV10 put 16 of 22 like pairs (73%) in the measured order, where the mark was 75% and chance gives 50%. No other reagent or sort of surface was tested. Si(CH₃)₄, which doesn't react, lay above SiCl₄ on 5 of the 5 fluorides that have both values, where the mark was 5 of 6. No single step's measured barrier was found.", "A search with twice the effort and another seed led DFT to a highest saddle or a product over 0.1 eV lower in 8 of 28 repeated cases (by up to 1.19 eV), and to another sort of outcome in 3. On bare oxides alone, it found a lower one in 4 of 7. A finer k-mesh changed 14 cases' energies by 0.003 eV on average (0.4% of their mean size), and by at most 0.01.", "Molecules and crystals passed our check of the changes between like cases, against measured or tabulated enthalpies, which include the vibrations that these energies lack. r²SCAN+rVV10's mean errors, with their shares of the enthalpies' mean size, were 0.17 eV (5%) for 19 sublimations of halides, 0.10 eV (9%) for 13 gaseous dimers and adducts, 0.31 eV (33%) for 9 gas reactions that each exchange two to four F for Cl (half of it from InF₃ alone) and 0.33 eV (35%) for 4 reactions that form gaseous acetylacetonates. In the first two groups its values mostly lie above the enthalpies. On r²SCAN+rVV10's structures the four shares were 4, 8, 50 and 52% in HSE06-D3(BJ); 11, 10, 39 and 46% in rev-vdW-DF2; 43, 42, 41 and 53% in RPBE; 4, 5, 35 and 24% in ωB97M-V.", "Energies are electronic ones, extrapolated to no smearing, with no zero-point, thermal or entropy terms and no spin–orbit coupling. They hold for this slab and coverage, and the slab's size wasn't varied for this case."], "doubts": ["Some of these results are doubtful; see the notes after them."], "reacting_bonds": {"site_and_mechanism": "Al goes to a terminal F of the same Hf atom", "bonds_to_form": ["Cl162–Hf30", "Al161–F148"], "bonds_to_break": ["Al161–Cl162"], "bonds_free_to_break_or_stay": ["F148–Hf30"]}, "outcome": "Two saddles were found on the path. The step's largest rise is from the path's end to the products apart.", "values": [{"quantity": "barrier", "definition": "The energy of saddle 1 less that of the adsorbed complex. It's the path's largest rise from a minimum to a later saddle. The path itself starts 0.21 eV above the latter, and no barrier between those two was calculated. Each method takes its own largest such value, among the sound states that it calculated, so in RPBE it's from the path's start to saddle 2.", "eV": {"r²SCAN+rVV10": 0.29, "HSE06-D3(BJ)": 0.29, "rev-vdW-DF2": 0.25, "RPBE": 0.28, "ωB97M-V": 0.26}, "agreement": "The slab's 4 methods with dispersion span 0.04 eV, or 14% of r²SCAN+rVV10's value.", "zero_point_term_to_add_eV": {"r²SCAN+rVV10": -0.01}}, {"quantity": "saddle's energy from the gas", "definition": "The energy of saddle 1 less that of the reactants apart. It's negative where the saddle lies below the gas's level. Each method takes its own largest such value, among the sound states that it calculated, so in RPBE it's from the reactants apart to saddle 2.", "eV": {"r²SCAN+rVV10": -1.48, "HSE06-D3(BJ)": -1.38, "rev-vdW-DF2": -1.1, "RPBE": 0.01, "ωB97M-V": -1.46}, "agreement": "The slab's 4 methods with dispersion agree on the sign, and span 0.38 eV, or 26% of r²SCAN+rVV10's value.", "zero_point_term_to_add_eV": {"r²SCAN+rVV10": 0.05}}, {"quantity": "reverse barrier", "definition": "The energy of saddle 1 less that of the path's end. It's the largest such rise on the way back from the path's end. Each method takes its own largest such value, among the sound states that it calculated, so in RPBE it's from the path's end to saddle 2.", "eV": {"r²SCAN+rVV10": 0.57, "HSE06-D3(BJ)": 0.47, "rev-vdW-DF2": 0.43, "RPBE": 0.09, "ωB97M-V": 0.58}, "agreement": "The slab's 4 methods with dispersion span 0.15 eV, or 26% of r²SCAN+rVV10's value.", "zero_point_term_to_add_eV": {"r²SCAN+rVV10": -0.02}}, {"quantity": "largest rise", "definition": "Each method's own largest rise from one state to a later one, between the reactants and the products, among the states that it calculated. In r²SCAN+rVV10 it's from the path's end to the products apart.", "eV": {"r²SCAN+rVV10": 2.05, "HSE06-D3(BJ)": 1.83, "rev-vdW-DF2": 1.53, "RPBE": 0.4, "ωB97M-V": 2.03}, "agreement": "The slab's 4 methods with dispersion span 0.52 eV, or 25% of r²SCAN+rVV10's value.", "zero_point_term_to_add_eV": {"r²SCAN+rVV10": -0.07}}, {"quantity": "adsorption energy", "definition": "The energy of intermediate 1 less that of the reactants apart. It's negative where the gas binds. That state is a chemically bound adduct, with Al161–F145 formed. Only places near the reacting sites were searched.", "eV": {"r²SCAN+rVV10": -1.9, "HSE06-D3(BJ)": -1.72, "rev-vdW-DF2": -1.41, "RPBE": -0.03, "ωB97M-V": -1.88}, "agreement": "The slab's 4 methods with dispersion agree on the sign, and span 0.49 eV, or 26% of r²SCAN+rVV10's value.", "zero_point_term_to_add_eV": {"r²SCAN+rVV10": 0.07}}, {"quantity": "reaction energy", "definition": "The energy of the products apart less that of the reactants apart. It's negative where the step releases energy. The surface after was relaxed from this path's end, and may not be in its lowest form.", "eV": {"r²SCAN+rVV10": 0.0, "HSE06-D3(BJ)": -0.02, "rev-vdW-DF2": -0.01, "RPBE": 0.13, "ωB97M-V": -0.01}, "agreement": "The slab's 4 methods with dispersion span 0.02 eV.", "zero_point_term_to_add_eV": {"r²SCAN+rVV10": 0.0}}, {"quantity": "reaction energy before anything leaves", "definition": "The energy of the path's end less that of the reactants apart.", "eV": {"r²SCAN+rVV10": -2.05, "HSE06-D3(BJ)": -1.85, "rev-vdW-DF2": -1.53, "RPBE": -0.08, "ωB97M-V": -2.04}, "agreement": "The slab's 4 methods with dispersion agree on the sign, and span 0.52 eV, or 25% of r²SCAN+rVV10's value. RPBE, without dispersion, has the same sign as r²SCAN+rVV10.", "zero_point_term_to_add_eV": {"r²SCAN+rVV10": 0.07}}, {"quantity": "desorption energy of what leaves", "definition": "The energy of the products apart less that of the path's end. It includes the surface's relaxation afterwards, and no barrier to it was searched for.", "eV": {"r²SCAN+rVV10": 2.05, "HSE06-D3(BJ)": 1.83, "rev-vdW-DF2": 1.53, "RPBE": 0.21, "ωB97M-V": 2.03}, "agreement": "The slab's 4 methods with dispersion agree on the sign, and span 0.52 eV, or 25% of r²SCAN+rVV10's value. RPBE, without dispersion, has the same sign as r²SCAN+rVV10.", "zero_point_term_to_add_eV": {"r²SCAN+rVV10": -0.07}}], "rate_constants": {"about": "log₁₀ of rates in s⁻¹ over one saddle at one site, by harmonic transition-state theory. Each takes its method's energies, and r²SCAN+rVV10's quantum vibrations of the atoms that the zero-point terms cover, with those under 50 cm⁻¹ raised to that. The spread is that of the methods with dispersion. It isn't the whole error, since tunnelling, other paths, anharmonic motion and the other atoms' entropy are left out. None is given where a barrier is too low for the theory, or from a molecule that the method binds by under 3kT. They haven't been checked against measurements, and aren't rates of growth or etching.", "tables": [{"of": "From the adsorbed complex over saddle 1. The molecule can desorb instead, so this doesn't rank gases by how readily they react. The products lie above this saddle, so the whole step can be far slower. In RPBE another of the path's rises is larger, so there the step can be slower than this.", "rates": [{"celsius": 150, "log10_per_second": {"r²SCAN+rVV10": 8.7, "HSE06-D3(BJ)": 8.7, "rev-vdW-DF2": 9.2, "RPBE": 10.0, "ωB97M-V": 9.1}, "spread_in_decades": 0.5}, {"celsius": 250, "log10_per_second": {"r²SCAN+rVV10": 9.3, "HSE06-D3(BJ)": 9.3, "rev-vdW-DF2": 9.7, "RPBE": 10.4, "ωB97M-V": 9.7}, "spread_in_decades": 0.4}, {"celsius": 350, "log10_per_second": {"r²SCAN+rVV10": 9.8, "HSE06-D3(BJ)": 9.8, "rev-vdW-DF2": 10.1, "RPBE": 10.7, "ωB97M-V": 10.1}, "spread_in_decades": 0.3}]}, {"of": "Backwards from the path's end over saddle 1. The molecule can desorb instead, so this doesn't rank gases by how readily they react.", "rates": [{"celsius": 150, "log10_per_second": {"r²SCAN+rVV10": 6.1, "HSE06-D3(BJ)": 7.3, "rev-vdW-DF2": 7.8, "RPBE": null, "ωB97M-V": 6.0}, "spread_in_decades": 1.8}, {"celsius": 250, "log10_per_second": {"r²SCAN+rVV10": 7.4, "HSE06-D3(BJ)": 8.4, "rev-vdW-DF2": 8.8, "RPBE": null, "ωB97M-V": 7.3}, "spread_in_decades": 1.5}, {"celsius": 350, "log10_per_second": {"r²SCAN+rVV10": 8.3, "HSE06-D3(BJ)": 9.1, "rev-vdW-DF2": 9.4, "RPBE": null, "ωB97M-V": 8.2}, "spread_in_decades": 1.2}]}]}, "states": {"about": "All of these are r²SCAN+rVV10's, unless a key names another method. An atom's number is its place in the cell, and a bonded neighbour is any atom within about 1.3 times the sum of the covalent radii, which at a saddle can be a mere contact. Energies count from the surface before the step, with any arriving gas far away. An imaginary wavenumber is from DFT's curvature along a direction that the optimiser's model gave, so its size is a lower limit. Stiff vibrations are the harmonic ones above 1300 cm⁻¹, of the atoms around the reacting bonds alone. A slab's gap and edges are those of the whole thin slab at its k-points, surface states and underside included, so they aren't the material's own. Where a molecule has no bound empty level, its LUMO is a state of its box. The dipole is the whole cell's, and is positive where its positive end is on top.", "in_order": [{"state": "the surface before the step", "is": "a minimum", "lengths_Å": {"F148–Hf30": 1.87}, "bonded_neighbours_Å": {"Hf30": "F148 1.87, F128 2.01, F134 2.02, F117 2.02, F139 2.04, F109 2.11", "F148": "Hf30 1.87"}, "bader_charges_e": {"Hf30": 2.91, "F148": -0.66}, "gap_eV": {"r²SCAN+rVV10": 6.04, "HSE06-D3(BJ)": 7.61}, "band_edges_from_the_vacuum_eV": {"r²SCAN+rVV10": {"highest_filled": -10.82, "lowest_empty": -4.78}, "HSE06-D3(BJ)": {"highest_filled": -11.98, "lowest_empty": -4.38}}, "dipole_e_Å": 0.0}, {"state": "the arriving gas", "is": "a molecule of AlCH₃Cl₂", "lengths_Å": {"Al161–Cl162": 2.09}, "stiff_vibrations_per_cm": [1441, 1443, 3030, 3098, 3125], "bonded_neighbours_Å": {"Al161": "C164 1.92, Cl163 2.09, Cl162 2.09", "Cl162": "Al161 2.09"}, "bader_charges_e": {"Al161": 2.39, "Cl162": -0.83}, "homo_lumo_gap_eV": {"r²SCAN+rVV10": 6.51, "HSE06-D3(BJ)": 7.2}}, {"state": "the adsorbed complex", "is": "a minimum off the path, the lowest that was found with the gas whole (but for the path's own adduct), which may lie at another site", "energy_eV": -1.77, "lengths_Å": {"Al161–Cl162": 2.09, "Al161–F145": 1.81, "Cl163–Hf30": 2.55}, "stiff_vibrations_per_cm": [1435, 1443, 3029, 3099, 3116], "bonded_neighbours_Å": {"Hf30": "F148 1.88, F109 2.05, F134 2.06, F128 2.07, F117 2.11, F139 2.15, Cl163 2.55", "F145": "Al161 1.81, Hf24 2.09", "Al161": "F145 1.81, C164 1.92, Cl162 2.09, Cl163 2.30", "Cl162": "Al161 2.09", "Cl163": "Al161 2.30, Hf30 2.55"}, "bader_charges_e": {"Hf30": 2.88, "F145": -0.84, "Al161": 2.45, "Cl162": -0.81, "Cl163": -0.74, "sum over the atoms from the gas": 0.18}, "gap_eV": {"r²SCAN+rVV10": 3.28, "HSE06-D3(BJ)": 4.35}, "dipole_e_Å": 0.05, "other_bonds_since_the_reactants": "Hf30–Cl163 and F145–Al161 formed"}, {"state": "the path's start", "is": "a minimum", "energy_eV": -1.57, "lengths_Å": {"Cl162–Hf30": 2.55, "Al161–F148": 2.95, "Al161–Cl162": 2.34, "F148–Hf30": 1.91}, "bonded_neighbours_Å": {"Hf30": "F148 1.91, F134 2.05, F128 2.07, F117 2.07, F139 2.10, F109 2.12, Cl162 2.55", "F148": "Hf30 1.91", "Al161": "F145 1.82, C164 1.92, Cl163 2.10, Cl162 2.34", "Cl162": "Al161 2.34, Hf30 2.55"}, "bader_charges_e": {"Hf30": 2.88, "F148": -0.71, "Al161": 2.45, "Cl162": -0.73, "sum over the atoms from the gas": 0.18}, "gap_eV": {"r²SCAN+rVV10": 3.18, "HSE06-D3(BJ)": 4.25}, "dipole_e_Å": -0.02, "other_bonds_since_the_reactants": "F145–Al161 formed"}, {"state": "saddle 1", "is": "a saddle", "energy_eV": -1.48, "lengths_Å": {"Cl162–Hf30": 2.47, "Al161–F148": 2.23, "Al161–Cl162": 2.43, "F148–Hf30": 1.99}, "angles_deg": {"Al161–Cl162–Hf30": 91, "F148–Hf30–Cl162": 74, "Cl162–Al161–F148": 72, "Hf30–F148–Al161": 112}, "imaginary_wavenumber_per_cm": 72, "stiff_vibrations_per_cm": [1441, 1450, 3021, 3094, 3118], "bonded_neighbours_Å": {"Hf30": "F148 1.99, F134 2.02, F128 2.07, F117 2.07, F109 2.09, F139 2.09, Cl162 2.47", "F148": "Hf30 1.99, Al161 2.23", "Al161": "F145 1.86, F148 2.23, C164 1.92, Cl163 2.13, Cl162 2.43", "Cl162": "Al161 2.43, Hf30 2.47"}, "bader_charges_e": {"Hf30": 2.88, "F148": -0.78, "Al161": 2.46, "Cl162": -0.7}, "gap_eV": {"r²SCAN+rVV10": 2.85, "HSE06-D3(BJ)": 3.91}, "dipole_e_Å": -0.17, "other_bonds_since_the_reactants": "F145–Al161 formed"}, {"state": "intermediate 1", "is": "a minimum", "energy_eV": -1.9, "lengths_Å": {"Cl162–Hf30": 2.47, "Al161–F148": 1.84, "Al161–Cl162": 2.52, "F148–Hf30": 2.1}, "stiff_vibrations_per_cm": [1443, 1446, 3021, 3099, 3113], "bonded_neighbours_Å": {"Hf30": "F134 2.01, F117 2.04, F128 2.04, F109 2.05, F139 2.07, F148 2.10, Cl162 2.47", "F148": "Al161 1.84, Hf30 2.10", "Al161": "F145 1.81, F148 1.84, C164 1.91, Cl163 2.31, Cl162 2.52", "Cl162": "Hf30 2.47, Al161 2.52"}, "bader_charges_e": {"Hf30": 2.88, "F148": -0.83, "Al161": 2.49, "Cl162": -0.69}, "gap_eV": {"r²SCAN+rVV10": 3.66, "HSE06-D3(BJ)": 4.77}, "dipole_e_Å": 0.31, "other_bonds_since_the_reactants": "Hf24–Cl163 and F145–Al161 formed"}, {"state": "saddle 2", "is": "a saddle", "energy_eV": -1.88, "lengths_Å": {"Cl162–Hf30": 2.41, "Al161–F148": 1.8, "Al161–Cl162": 2.88, "F148–Hf30": 2.12}, "angles_deg": {"Al161–Cl162–Hf30": 78, "F148–Hf30–Cl162": 75, "Cl162–Al161–F148": 68, "Hf30–F148–Al161": 118}, "imaginary_wavenumber_per_cm": 62, "stiff_vibrations_per_cm": [1440, 1444, 3025, 3100, 3119], "bonded_neighbours_Å": {"Hf30": "F134 2.01, F128 2.05, F117 2.06, F109 2.06, F139 2.09, F148 2.12, Cl162 2.41", "F148": "Al161 1.80, Hf30 2.12", "Al161": "F145 1.79, F148 1.80, C164 1.91, Cl163 2.26", "Cl162": "Hf30 2.41"}, "bader_charges_e": {"Hf30": 2.87, "F148": -0.84, "Al161": 2.48, "Cl162": -0.64}, "gap_eV": {"r²SCAN+rVV10": 3.86, "HSE06-D3(BJ)": 4.97}, "dipole_e_Å": 0.34, "other_bonds_since_the_reactants": "Hf24–Cl163 and F145–Al161 formed"}, {"state": "the path's end", "is": "a minimum", "energy_eV": -2.05, "lengths_Å": {"Cl162–Hf30": 2.35, "Al161–F148": 1.77, "Al161–Cl162": 3.93, "F148–Hf30": 2.14}, "stiff_vibrations_per_cm": [1435, 1439, 3031, 3106, 3118], "bonded_neighbours_Å": {"Hf30": "F109 2.04, F134 2.04, F128 2.07, F117 2.09, F139 2.13, F148 2.14, Cl162 2.35", "F148": "Al161 1.77, Hf30 2.14", "Al161": "F145 1.75, F148 1.77, C164 1.91, Cl163 2.20", "Cl162": "Hf30 2.35"}, "bader_charges_e": {"Hf30": 2.85, "F148": -0.85, "Al161": 2.49, "Cl162": -0.6}, "gap_eV": {"r²SCAN+rVV10": 4.08, "HSE06-D3(BJ)": 5.19}, "dipole_e_Å": 0.4, "other_bonds_since_the_reactants": "Hf24–Cl163 and F145–Al161 formed"}, {"state": "the surface after the step", "is": "a minimum", "lengths_Å": {"Cl162–Hf30": 2.3}, "bonded_neighbours_Å": {"Hf30": "F128 2.00, F134 2.02, F117 2.02, F139 2.04, F109 2.10, Cl162 2.30", "Cl162": "Hf30 2.30"}, "bader_charges_e": {"Hf30": 2.82, "Cl162": -0.57}, "gap_eV": {"r²SCAN+rVV10": 4.67, "HSE06-D3(BJ)": 5.77}, "band_edges_from_the_vacuum_eV": {"r²SCAN+rVV10": {"highest_filled": -9.41, "lowest_empty": -4.73}, "HSE06-D3(BJ)": {"highest_filled": -10.09, "lowest_empty": -4.33}}, "dipole_e_Å": 0.04}, {"state": "the leaving gas", "is": "a molecule of AlCH₃ClF", "lengths_Å": {"Al161–F148": 1.64}, "stiff_vibrations_per_cm": [1443, 1444, 3032, 3100, 3124], "bonded_neighbours_Å": {"F148": "Al161 1.64", "Al161": "F148 1.64, C164 1.92, Cl163 2.09"}, "bader_charges_e": {"F148": -0.89, "Al161": 2.44}, "homo_lumo_gap_eV": {"r²SCAN+rVV10": 6.89, "HSE06-D3(BJ)": 7.4}}]}, "structures": {"about": "Positions in Å of the reacting groups and the atoms that hold them, with the vacuum along +z. The minima and saddles are r²SCAN+rVV10's. The slab is periodic in its plane, so two bonded atoms may be printed a cell apart.", "the path's start": "Hf24 3.06 2.62 17.85; Hf30 4.13 6.51 17.84; F109 5.46 5.98 16.28; F117 4.10 4.44 17.84; F128 5.86 7.58 18.26; F134 3.71 8.37 17.09; F139 2.98 6.08 16.14; F145 2.21 3.81 19.32; F148 2.35 6.62 18.52; Al161 2.51 4.79 20.83; Cl162 4.49 5.91 20.29; Cl163 3.21 3.33 22.16; C164 1.03 5.97 21.17; H165 0.18 5.72 20.53; H166 0.70 5.88 22.21; H167 1.28 7.01 20.98", "saddle 1": "Hf24 3.04 2.63 17.86; Hf30 4.15 6.50 17.84; F109 5.47 5.95 16.31; F117 4.14 4.43 17.99; F128 5.86 7.61 18.18; F134 3.59 8.35 17.23; F139 3.00 6.11 16.13; F145 1.95 3.88 19.08; F148 2.29 6.30 18.51; Al161 2.21 5.15 20.41; Cl162 4.35 6.30 20.29; Cl163 2.97 3.72 21.79; C164 0.66 6.18 20.89; H165 -0.20 5.87 20.29; H166 0.41 6.03 21.94; H167 0.80 7.25 20.72", "saddle 2": "Hf24 3.00 2.59 17.91; Hf30 4.20 6.55 17.83; F109 5.48 5.94 16.34; F117 3.98 4.51 17.98; F128 5.84 7.74 18.05; F134 3.50 8.36 17.29; F139 2.96 6.13 16.19; F145 1.42 3.99 18.52; F148 2.23 6.34 18.61; Al161 1.95 5.06 19.85; Cl162 4.47 6.39 20.22; Cl163 3.21 3.28 20.44; C164 0.71 5.71 21.16; H165 -0.31 5.51 20.83; H166 0.85 5.23 22.13; H167 0.80 6.79 21.29", "the path's end": "Hf24 2.99 2.64 17.87; Hf30 4.28 6.54 17.87; F109 5.45 5.94 16.32; F117 3.95 4.48 17.97; F128 5.74 7.99 17.80; F134 3.37 8.30 17.40; F139 2.87 6.06 16.34; F145 1.32 4.10 18.31; F148 2.48 6.34 19.01; Al161 1.56 5.03 19.78; Cl162 5.33 6.14 19.93; Cl163 2.91 3.44 20.48; C164 0.13 5.65 20.87; H165 -0.54 6.31 20.32; H166 -0.46 4.81 21.25; H167 0.51 6.21 21.73"}, "notes_on_the_results": {"doubts": ["In intermediate 1 a ligand has all but passed to the reacting atom, so the adsorption energy includes most of its transfer."]}, "run_times": ["search for a molecule's low forms with the learned potential OrbMol-v2, 2 runs (7 atoms): 12 to 16 s each on 8 vCPUs (AMD EPYC).", "search for the step's paths with the learned potential PET-MAD and D3(BJ) (167 atoms): 7,372 s on 16 vCPUs (Intel Xeon).", "r²SCAN+rVV10 relaxation, with the learned potential PET-MAD choosing the steps, 13 runs (160 to 167 atoms): 63 to 737 s each on 16 vCPUs (AMD EPYC, AMD EPYC 9755, Intel Xeon).", "r²SCAN+rVV10 single point, with a search for lower electronic states, 18 runs (160 to 167 atoms): 126 to 472 s each on 16 vCPUs (AMD EPYC, AMD EPYC 9755, Intel Xeon, Intel Xeon 6975P-C).", "r²SCAN+rVV10 relaxation of a molecule in the DFT code, with the learned potential PET-MAD choosing the steps, 3 runs (7 atoms): 19 to 69 s each on 8 vCPUs (AMD EPYC, Intel Xeon).", "r²SCAN+rVV10 single point of a molecule in the DFT code, with a search for lower electronic states, 5 runs (7 atoms): 25 to 82 s each on 8 vCPUs (AMD EPYC, AMD EPYC 9755).", "r²SCAN+rVV10 search for saddles and their ends in the DFT code, with the learned potential PET-MAD choosing the steps (167 atoms): 7,052 s on 16 vCPUs (AMD EPYC).", "rev-vdW-DF2 single point of a molecule in the DFT code, with a search for lower electronic states, 4 runs (7 atoms): 22 to 67 s each on 8 vCPUs (AMD EPYC).", "RPBE single point of a molecule in the DFT code, with a search for lower electronic states, 4 runs (7 atoms): 15 to 33 s each on 8 vCPUs (AMD EPYC, Intel Xeon).", "HSE06-D3(BJ) single point of a molecule in the DFT code, with a search for lower electronic states, 4 runs (7 atoms): 30 to 79 s each on 8 vCPUs (AMD EPYC).", "ωB97M-V single point of a molecule in the DFT code, with a search for lower electronic states, 2 runs (7 atoms): 51 to 71 s each on 8 vCPUs (AMD EPYC).", "rev-vdW-DF2 single point, with a search for lower electronic states, 5 runs (160 to 167 atoms): 73 to 208 s each on 16 vCPUs (AMD EPYC, AMD EPYC 9755, Intel Xeon 6975P-C).", "RPBE single point, with a search for lower electronic states, 5 runs (160 to 167 atoms): 57 to 163 s each on 16 vCPUs (AMD EPYC, AMD EPYC 9755, Intel Xeon 6975P-C).", "HSE06-D3(BJ) single point, with a search for lower electronic states, 3 runs (160 to 167 atoms): 26 to 44 s each on one H100.", "ωB97M-V single point, with a search for lower electronic states, 3 runs (160 atoms): 65 to 73 s each on one H200.", "rev-vdW-DF2 single points on 6 structures in the DFT code, with a search for lower electronic states (167 atoms): 651 s on 16 vCPUs (AMD EPYC).", "RPBE single points on 6 structures in the DFT code, with a search for lower electronic states (167 atoms): 818 s on 16 vCPUs (AMD EPYC 9755).", "HSE06-D3(BJ) single points on 6 structures in the DFT code, with a search for lower electronic states (167 atoms): 161 s on one H100.", "ωB97M-V single points on 6 structures in the DFT code, with a search for lower electronic states (167 atoms): 476 s on one H100.", "r²SCAN+rVV10 force constants by finite differences in the DFT code, 9 runs (160 to 167 atoms): 487 to 3,208 s each on 16 vCPUs (AMD EPYC, AMD EPYC 9755, Intel Xeon, Intel Xeon 6975P-C).", "r²SCAN+rVV10 force constants by finite differences in the DFT code, 2 runs (7 atoms): 154 to 280 s each on 8 vCPUs (AMD EPYC, Intel Xeon).", "ωB97M-V single point, with a search for lower electronic states, 2 runs (167 atoms): 79 to 93 s each on one H100.", "search for bound states with the learned potential PET-MAD and D3(BJ) (167 atoms): 355 s on 16 vCPUs (AMD EPYC).", "HSE06-D3(BJ) single point, with a search for lower electronic states, 2 runs (160 atoms): 26 to 29 s each on one H200.", "search for low forms with the learned potential PET-MAD and D3(BJ) (160 atoms): 2,476 s on 16 vCPUs (AMD EPYC).", "r²SCAN+rVV10 relaxation of a molecule in the DFT code, with the learned potential OrbMol-v2 choosing the steps, 2 runs (7 atoms): 20 to 31 s each on 16 vCPUs (AMD EPYC).", "a run of the DFT code that needed more memory, 2 runs (7 atoms): 47 to 75 s each on 8 vCPUs (AMD EPYC).", "ωB97M-V single point of a molecule in the DFT code, with a search for lower electronic states, 2 runs (7 atoms): 16 to 18 s each on one H200."]}